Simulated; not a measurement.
{"formula": "Mg16ZnAl12", "space_group": "Cm", "property": "orbital make-up of the electronic states", "method": {"name": "r²SCAN, with Löwdin's projections of the states", "program": "our DFT code", "known_error": "In our tests on 61 crystals, our DFT code and VASP agreed within 0.05 eV on a centre and 1 point on a share nine times in ten, but another choice of orbitals often changes a share by 10 to 60% of itself, and typically moves a centre by 0.1 eV, or by 0.3 for an early metal's d and 0.7 for a metal's p."}, "notes": ["Our DFT code projects the states on free atoms' orbitals, made orthogonal by Löwdin's method, and our own script averages over energy, so counts and shares are approximate.", "A shell's centre is the mean energy of the middle 80% of its filled states, over all its element's atoms, and its marks are the means around their 10% and 90% points. Its count includes its share of the bonds, so a formally empty shell has one too.", "In our tests against measurement (in arXiv:1505.05245 and arXiv:2007.11150), r²SCAN put the d states of Zn and Cd 1.6 to 3.2 eV too high.", "Energies are from the Fermi level, and states are counted down to −17 eV. A shell may have gaps between its marks, so its centre is a mean and needn't be a level. Weight in a distant band can pull a mark far out, and the centre too.", "Densities of states are of both spins, and are converged to about 5%, except beside narrow peaks and in dips. Those at the Fermi level are averaged over about 0.1 eV, so beside a steep edge they take in its tail."], "caution": "Some of these results are doubtful; see the notes after them.", "values": {"filled_shells": {"Zn 3d": {"electrons_per_atom": 10.0, "centre_eV": -7.68, "lower_mark_eV": -7.8, "upper_mark_eV": -7.6}, "Al 3p": {"electrons_per_atom": 3.0, "centre_eV": -3.28, "lower_mark_eV": -6.6, "upper_mark_eV": -0.9}}, "states_at_the_fermi_level_per_eV_per_atom": 0.31, "mean_states_per_eV_per_atom_in_ranges_from_the_fermi_level": {"−1.5 to 0 eV": 0.34, "−0.3 to 0 eV": 0.33, "0 to 0.3 eV": 0.33, "0 to 1.5 eV": 0.41}, "shares_at_the_fermi_level_percent": {"Al 3p": 39, "the rest": 61}, "states_at_the_fermi_level_per_eV_per_atom_of_its_element": {"Zn 3d": 0.008, "Al 3p": 0.29}}, "structure": {"cell": {"a": 10.411, "b": 14.642, "c": 8.983, "beta": 124.52}, "sites": [["Mg", "2a", 0, 0, 0], ["Mg", "2a", 0.0061, 0, 0.3513], ["Mg", "2a", 0.3146, 0, 0.0559], ["Mg", "2a", 0.3643, 0, 0.684], ["Mg", "4b", 0.0166, 0.3084, 0.6612], ["Mg", "4b", 0.0441, 0.3644, 0.3541], ["Mg", "4b", 0.2018, 0.2012, 0.0289], ["Mg", "4b", 0.3294, 0.3253, 0.3531], ["Mg", "4b", 0.3456, 0.3408, 0.7472], ["Mg", "4b", 0.4466, 0.1555, 0.9488], ["Zn", "2a", 0.6449, 0, 0.6726], ["Al", "2a", 0.6388, 0, 0.1728], ["Al", "2a", 0.8173, 0, 0.5365], ["Al", "4b", 0.0954, 0.093, 0.7127], ["Al", "4b", 0.1849, 0.1853, 0.5307], ["Al", "4b", 0.2294, 0.4074, 0.9825], ["Al", "4b", 0.2707, 0.0912, 0.3377], ["Al", "4b", 0.4978, 0.3144, 0.1608]], "relaxed_in": "r²SCAN", "starting_structure": "a calculated one from the Alexandria database"}, "ground_state": {"method": "r²SCAN", "program": "our DFT code", "energy_above_hull_meV_per_atom": 8, "magnetic_order": "none"}, "notes_on_the_results": {"notes": ["Within 1.5 eV of the Fermi level the density of states, per eV and atom and averaged over about 0.1 eV, is highest (0.48) at +0.55 eV. Within 1.5 eV of the Fermi level it is lowest (0.24) at −0.60 eV.", "The rest of the states lies in shells that aren't named, such as most elements' outer s, or in no orbital, as between the atoms. At the Fermi level it is so large that the named shells are a poor description. Most metals' empty p shells aren't projected on, so their neighbours' counts and shares take in part of that weight.", "The remaining notes are on the crystal's structure and ground state.", "Learned potentials relaxed some other structures of this formula and put them higher, and DFT didn't calculate them, so one may still be lower."]}, "run_times": {"this_property": ["Our DFT code, r²SCAN single point with density of states (29 atoms, 5×5×5 k-mesh, 9×9×9 k-mesh for the density of states): 3.4 min on 16 vCPUs (AMD EPYC)."]}}